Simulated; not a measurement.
{"series": "Responses to fields and strains: HfO2 with 2n In on cation sites and n anion vacancies, in a cell of 32 formula units, stress-free", "what_changes": "the number n", "about": "These values are gathered from the members' own records, and the series may have further members that aren't given here. A pair of members is compared in the methods that have both. The methods disagree on it if two put it in opposite orders, each by more than any stated margin, and it's otherwise too close to tell if one is within that margin. Signs are counted likewise. A percentage is null where the mean size is within the margin. Agreement between methods doesn't show that they're right.", "quantities": [{"quantity": "the polar phase's mean static permittivity", "methods_and_checks": ["DFT, for one domain at 0 K, from structures that the learned potential PET-MAD proposed. Each functional has its own relaxations. Against measurements, the static permittivity of stress-free cells in r²SCAN+rVV10 had errors of −31 to +145% (8 values) in HfO2 and its alloys and −11 to +27% (6 values) in ZrO2 and its alloys."], "members": [{"member": "n = 0 (Hf32O64)", "r²SCAN+rVV10": 20.9, "r²SCAN": 21.6, "PBEsol": 22.3, "LDA": 21.1, "HSE06": 20.8}, {"member": "n = 1 (Hf30In2O63)", "r²SCAN+rVV10": 20.6, "r²SCAN": 21.3, "PBEsol": 22.0, "LDA": 20.8, "HSE06": 20.5}, {"member": "n = 2 (Hf28In4O62)", "r²SCAN+rVV10": 20.7, "r²SCAN": 21.5, "PBEsol": 22.1, "LDA": 20.9, "HSE06": 21.1}, {"member": "n = 3 (Hf26In6O61)", "note": "In r²SCAN, LDA and HSE06 the polar cell lies 25 to 27% of the way from the pure phase to the tetragonal phase, so its piezoelectric constants can be far from an undistorted one's.", "r²SCAN+rVV10": 23.1, "r²SCAN": 23.2, "PBEsol": 24.4, "LDA": 25.7, "HSE06": 23.0}], "agreement": {"margin": 0.2, "all methods": {"on_each_member's_sign": {"agree": 4, "disagree": 0}, "on_each_pair's_order": {"agree": 4, "disagree": 0, "too_close_to_tell": 2}}, "r²SCAN against r²SCAN+rVV10": {"on_each_member's_sign": {"agree": 4, "disagree": 0}, "on_each_pair's_order": {"agree": 4, "disagree": 0, "too_close_to_tell": 2}, "mean_difference": 0.575, "mean_absolute_difference_as_percent_of_the_mean_size": 2.7, "mean_absolute_difference_in_changes_between_members_as_percent_of_their_mean_size": 27.3}, "PBEsol against r²SCAN+rVV10": {"on_each_member's_sign": {"agree": 4, "disagree": 0}, "on_each_pair's_order": {"agree": 4, "disagree": 0, "too_close_to_tell": 2}, "mean_difference": 1.38, "mean_absolute_difference_as_percent_of_the_mean_size": 6.4, "mean_absolute_difference_in_changes_between_members_as_percent_of_their_mean_size": 3.9}, "LDA against r²SCAN+rVV10": {"on_each_member's_sign": {"agree": 4, "disagree": 0}, "on_each_pair's_order": {"agree": 4, "disagree": 0, "too_close_to_tell": 2}, "mean_difference": 0.8, "mean_absolute_difference_as_percent_of_the_mean_size": 3.8, "mean_absolute_difference_in_changes_between_members_as_percent_of_their_mean_size": 93.5}, "HSE06 against r²SCAN+rVV10": {"on_each_member's_sign": {"agree": 4, "disagree": 0}, "on_each_pair's_order": {"agree": 4, "disagree": 0, "too_close_to_tell": 2}, "mean_difference": 0.025, "mean_absolute_difference_as_percent_of_the_mean_size": 0.8, "mean_absolute_difference_in_changes_between_members_as_percent_of_their_mean_size": 19.5}}}, {"quantity": "the polar phase's e33, in C/m²", "methods_and_checks": ["DFT, for one domain at 0 K, from structures that the learned potential PET-MAD proposed. Each functional has its own relaxations. Signs are for an axis along the polarisation, as counted from the fluorite structure. This quantity wasn't checked against measurements in HfO2 or ZrO2."], "members": [{"member": "n = 0 (Hf32O64)", "r²SCAN+rVV10": -1.4, "r²SCAN": -1.27, "PBEsol": -1.34, "LDA": -1.47, "HSE06": -1.3}, {"member": "n = 1 (Hf30In2O63)", "r²SCAN": -1.09, "PBEsol": -1.14, "LDA": -1.26, "HSE06": -1.11}, {"member": "n = 2 (Hf28In4O62)", "r²SCAN": -1.14, "PBEsol": -1.14, "LDA": -1.22, "HSE06": -1.15}, {"member": "n = 3 (Hf26In6O61)", "note": "In r²SCAN, LDA and HSE06 the polar cell lies 25 to 27% of the way from the pure phase to the tetragonal phase, so its piezoelectric constants can be far from an undistorted one's.", "r²SCAN": 0.05, "PBEsol": 0.11, "LDA": 0.58, "HSE06": 0.09}]}, {"quantity": "the polar phase's d33 with its plane clamped, in pm/V", "methods_and_checks": ["DFT, for one domain at 0 K, from structures that the learned potential PET-MAD proposed. Each functional has its own relaxations. Signs are for an axis along the polarisation, as counted from the fluorite structure. This quantity wasn't checked against measurements in HfO2 or ZrO2."], "members": [{"member": "n = 0 (Hf32O64)", "r²SCAN+rVV10": -3.42, "r²SCAN": -3.1, "PBEsol": -3.42, "LDA": -3.64, "HSE06": -3.11}, {"member": "n = 1 (Hf30In2O63)", "r²SCAN+rVV10": -2.92, "r²SCAN": -2.67, "PBEsol": -2.95, "HSE06": -2.7}, {"member": "n = 2 (Hf28In4O62)", "r²SCAN": -3.01, "PBEsol": -3.18, "LDA": -3.25, "HSE06": -3.03}, {"member": "n = 3 (Hf26In6O61)", "note": "In r²SCAN, LDA and HSE06 the polar cell lies 25 to 27% of the way from the pure phase to the tetragonal phase, so its piezoelectric constants can be far from an undistorted one's.", "r²SCAN": 0.22, "PBEsol": 0.49, "LDA": 2.24, "HSE06": 0.35}]}, {"quantity": "the tetragonal phase's mean static permittivity", "methods_and_checks": ["DFT, for one domain at 0 K, from structures that the learned potential PET-MAD proposed. Each functional has its own relaxations. Against measurements, the static permittivity of stress-free cells in r²SCAN+rVV10 had errors of −31 to +145% (8 values) in HfO2 and its alloys and −11 to +27% (6 values) in ZrO2 and its alloys."], "members": [{"member": "n = 0 (Hf32O64)", "r²SCAN+rVV10": 79.6, "r²SCAN": 122.1, "PBEsol": 85.4, "LDA": 56.2, "HSE06": 81.3}, {"member": "n = 1 (Hf30In2O63)", "note": "In every method the tetragonal cell has distorted with the cell's own period, and only 53 to 57% of the Hf and Zr that could have eight bonds keep them. That can halve its permittivity.", "r²SCAN+rVV10": 30.3, "r²SCAN": 30.7, "PBEsol": 31.2, "LDA": 30.1, "HSE06": 29.0}, {"member": "n = 2 (Hf28In4O62)", "note": "In every method the tetragonal cell has distorted with the cell's own period, and only 38 to 52% of the Hf and Zr that could have eight bonds keep them. That can halve its permittivity. In r²SCAN+rVV10 the tetragonal cell would deform if it were wholly free, so its permittivity is only that of a held cell. The other methods weren't tested for that.", "PBEsol": 33.8, "LDA": 29.3, "HSE06": 29.7}, {"member": "n = 3 (Hf26In6O61)", "note": "In every method the tetragonal cell has distorted with the cell's own period, and only 43% of the Hf and Zr that could have eight bonds keep them. That can halve its permittivity.", "r²SCAN+rVV10": 23.2, "r²SCAN": 24.3, "PBEsol": 25.1, "LDA": 23.5, "HSE06": 23.5}]}, {"quantity": "the monoclinic phase's mean static permittivity", "methods_and_checks": ["DFT, for one domain at 0 K, from structures that the learned potential PET-MAD proposed. Each functional has its own relaxations. Against measurements, the static permittivity of stress-free cells in r²SCAN+rVV10 had errors of −31 to +145% (8 values) in HfO2 and its alloys and −11 to +27% (6 values) in ZrO2 and its alloys."], "members": [{"member": "n = 0 (Hf32O64)", "r²SCAN+rVV10": 17.3, "r²SCAN": 17.6, "PBEsol": 18.2, "LDA": 17.5, "HSE06": 17.0}, {"member": "n = 1 (Hf30In2O63)", "r²SCAN+rVV10": 17.0, "r²SCAN": 17.4, "PBEsol": 18.0, "LDA": 17.2, "HSE06": 16.7}, {"member": "n = 2 (Hf28In4O62)", "r²SCAN+rVV10": 16.6, "r²SCAN": 17.0, "PBEsol": 17.6, "LDA": 16.8, "HSE06": 16.4}, {"member": "n = 3 (Hf26In6O61)", "r²SCAN+rVV10": 16.1, "r²SCAN": 16.4, "PBEsol": 17.1, "LDA": 16.3, "HSE06": 15.9}], "agreement": {"margin": 0.2, "all methods": {"on_each_member's_sign": {"agree": 4, "disagree": 0}, "on_each_pair's_order": {"agree": 5, "disagree": 0, "too_close_to_tell": 1}}, "r²SCAN against r²SCAN+rVV10": {"on_each_member's_sign": {"agree": 4, "disagree": 0}, "on_each_pair's_order": {"agree": 5, "disagree": 0, "too_close_to_tell": 1}, "mean_difference": 0.35, "mean_absolute_difference_as_percent_of_the_mean_size": 2.1, "mean_absolute_difference_in_changes_between_members_as_percent_of_their_mean_size": 10.0}, "PBEsol against r²SCAN+rVV10": {"on_each_member's_sign": {"agree": 4, "disagree": 0}, "on_each_pair's_order": {"agree": 5, "disagree": 0, "too_close_to_tell": 1}, "mean_difference": 0.975, "mean_absolute_difference_as_percent_of_the_mean_size": 5.8, "mean_absolute_difference_in_changes_between_members_as_percent_of_their_mean_size": 7.5}, "LDA against r²SCAN+rVV10": {"on_each_member's_sign": {"agree": 4, "disagree": 0}, "on_each_pair's_order": {"agree": 6, "disagree": 0}, "mean_difference": 0.2, "mean_absolute_difference_as_percent_of_the_mean_size": 1.2, "mean_absolute_difference_in_changes_between_members_as_percent_of_their_mean_size": 0.0}, "HSE06 against r²SCAN+rVV10": {"on_each_member's_sign": {"agree": 4, "disagree": 0}, "on_each_pair's_order": {"agree": 6, "disagree": 0}, "mean_difference": -0.25, "mean_absolute_difference_as_percent_of_the_mean_size": 1.5, "mean_absolute_difference_in_changes_between_members_as_percent_of_their_mean_size": 10.0}}}]}